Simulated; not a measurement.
{"film": "amorphous Ga₂O₃", "defect": "one added H", "method": "Plane-wave PAW DFT in VASP 6.6.1, with the potentials In_d, Ga_d_GW, Zn, O and H, at 450 eV, in a periodic amorphous cell of about 72 metal atoms, made self-consistent at the one k-point (¼, ¼, ¼). Each run begins with a rough one in PBEsol, which in a charged cell gives a BRMIX warning, as it starts from neutral atoms. Every run is a single point at a structure that r²SCAN relaxed in our DFT code, in a cell that a learned potential had quenched. A defect's structure is a minimum from a search about one site. It needn't be the lowest there, nor its charge the stable one. The cell has one defect for about 100 O, and a uniform background cancels any charge. Its O are matched to the perfect film's by the least movement, which also names any vacant site, and a distance from the defect is from the nearest of that site and its H. r²SCAN and LAK are meta-GGAs, and HSE06 is a screened hybrid. A shift is a core electron's binding energy, as XPS sees it, less its element's mean in the perfect cell. An initial-state shift has no hole, and is that of the depth of r²SCAN's 1s level, for the metals too. A shift with the hole comes from the cost in total energy of taking an electron from one atom's O 1s, In 3d, Ga 2p or Zn 2p shell and out of the cell, while the valence electrons relax, without spin, and the atoms and the other core electrons are held. That cost less the 1s level's depth is set against its mean over eight O, or two atoms of that metal, drawn at random from the perfect cell, and the difference is added to the initial-state shift. A defect's cell is aligned with the perfect one on the levels of the half of the atoms that lie furthest from the defect. The atoms described are any hydroxyl's O, the nearest metal to any H on metal and, where electrons are trapped, the nearby metal or pair of metals whose spheres gain most s electrons in r²SCAN. Beside an H, those must also match the metals that hold the electrons in our DFT code. If that leaves no O or no metal, the most changed one is added, which is that within 4 Å whose 1s level the defect moves most, up or down. In, Ga and Zn count as bonded to O within 2.65, 2.35 and 2.5 Å, and to H within 2.45, 2.2 and 2.25, and H to O within 1.3.", "film's_making": "The film is modelled by 8 cubic, periodic and stoichiometric cells of 180 atoms, with no surface and no hydrogen of their own. A learned potential cooled each from a melt, at 10 K/ps from 1,900 to 700 K, at no pressure. r²SCAN relaxed the cells to zero pressure, though a cube keeps a shear stress of about 1 GPa, and aged them: it put a vacancy (neutral, and +2) or a proton at each O, or a hydride beside each metal atom, relaxed, undid that and relaxed again, and kept any form that was over 0.04 eV lower with no O–O or metal–metal bond. A wider search can still find lower ones. A sputtered or ALD film isn't made so, and its structure may differ.", "known_errors": "An initial-state shift can have the wrong sign beside a defect: in our first 450 or so defects, r²SCAN's hole added 0.4 to 1.0 eV at a hydroxyl, and took 0.3 to 1.0 eV from a metal with trapped electrons, 0.2 ± 0.1 from a hydride's metal and 0.1 ± 0.2 from an O beside a vacancy. Beside a charged defect that was alone, with no free carriers, the shifts would be roughly 0.2 eV higher for each positive charge and lower for each negative one, which can be 100% of them, and that isn't added. The few drawn atoms leave the zero of the shifts with a hole unsure by about 0.04 eV, or 8% of a shift of 0.5 eV. In five defects' cells, a cutoff of 600 eV or four k-points moved r²SCAN's shifts by at most 0.01 eV, or 2% of their mean size. Between gases, such shifts were within about 5% of those of PySCF with all electrons, though each metal had only two or three gases. No larger cell was tried, and no second code has repeated a film.", "lab_check": "Against hydroxyls' measured O 1s shifts in eight crystalline hydroxides and oxyhydroxides, r²SCAN's were 14% (0.16 eV) off on average, mostly too small, which passes our bar of 25%. LAK's and HSE06's were 12% off. In amorphous InGaZnO₄, ZnGa₂O₄ and ZnAl₂O₄, seven separations of O 1s from a metal's line, less the same in that metal's own oxide, were 92% (0.23 eV) off in r²SCAN, which misses that bar, though the sources themselves scatter by 0.1 to 0.3 eV. The shifts of metal–metal bonds in GaSe and InSe had the right sign and were 33% too small, but are too few for a test. No shift at a vacancy or a hydride was checked.", "series": "XPS shifts: added H atoms in amorphous Ga₂O₃", "cell": {"name": "cell 1, site 108", "atoms_with_no_defect": "Ga72 O108", "side_Å": 12.95, "film's_density_g/cm³": 5.26}, "charge": "−1", "hydrogen_is": "a hydroxyl", "atoms_within_4_Å_of_the_defect_or_described_below,_by_their_numbers_in_this_cell,_xyz_in_Å": "H 180: 0.00 0.00 0.00; O 91: -0.93 -0.20 -0.22; O 99: 1.65 -0.15 0.22; Ga 28: -2.16 1.08 -0.17; O 169: 0.59 2.62 0.15; Ga 9: 2.18 -0.03 -1.60; O 84: 0.68 0.68 -2.53; Ga 52: 1.71 -1.62 1.44; Ga 4: 2.20 1.61 0.92; O 149: -1.35 0.64 2.61; O 171: 0.39 -2.90 0.85; Ga 3: 0.72 2.43 -1.71; Ga 34: -1.52 -2.11 -1.81; Ga 51: -0.96 -0.20 -3.11; O 112: 0.63 -1.39 2.99; O 78: 2.63 1.86 -1.15; Ga 66: 0.30 0.35 3.40; O 121: 1.83 1.11 2.72; O 108: -3.37 0.17 1.01; O 109: -2.26 2.76 0.57; O 148: -1.15 2.84 -1.92; O 93: -2.40 -2.72 -0.26; O 142: 0.11 -3.14 -1.89; Ga 62: -1.33 -3.34 1.10; Ga 33: -1.76 2.42 2.30; O 76: 2.75 -2.70 0.19; O 98: -3.57 1.01 -1.36; Ga 15: 1.37 -3.66 -0.55; Ga 55: -3.01 -0.81 2.48", "about_this_form": ["Its H is bonded as at charge +1, and metals nearby trap the two further electrons. Except in Ga-rich films with no In, such forms nearly always lie over their site's form at +1 in HSE06, even with the Fermi level at the conduction edge."], "atoms": [{"line": "O 1s of atom 91", "is": "a hydroxyl's O", "neighbours_(and_how_many_O_each_metal_has)": "Ga at 1.78 Å (4 O); H at 0.978 Å", "from_the_defect_Å": 0.98, "in_the_perfect_film": "Ga at 1.83 Å (4 O), Ga at 1.90 Å (4 O), Ga at 1.96 Å (5 O)", "moved_from_there_Å": 1.18, "initial-state_shift_in_r²SCAN_eV": -0.55, "of_which_the_change_from_the_perfect_film_eV": -0.68, "shift_with_the_hole_eV": {"r²SCAN": -0.17, "LAK": -0.04, "HSE06": -0.19}}, {"line": "Ga 2p of atom 34", "is": "a metal with a share of the trapped electrons", "neighbours": "O at 1.89, 1.91 and 1.93 Å; nearest metal Ga at 2.37 Å", "from_the_defect_Å": 3.17, "in_the_perfect_film": "O at 1.88, 1.89, 1.91, 1.96 and 2.03 Å; nearest metal Ga at 2.79 Å", "moved_from_there_Å": 0.13, "s_electrons_gained_in_r²SCAN": 0.15, "initial-state_shift_in_r²SCAN_eV": -0.24, "of_which_the_change_from_the_perfect_film_eV": -0.14, "shift_with_the_hole_eV": {"r²SCAN": -0.63, "LAK": -0.64, "HSE06": -0.7}}, {"line": "Ga 2p of atom 51", "is": "a metal with a share of the trapped electrons", "neighbours": "O at 1.89, 1.94 and 1.95 Å; nearest metal Ga at 2.37 Å", "from_the_defect_Å": 3.26, "in_the_perfect_film": "O at 1.80, 1.83, 1.85 and 1.90 Å; nearest metal Ga at 2.79 Å", "moved_from_there_Å": 0.42, "s_electrons_gained_in_r²SCAN": 0.11, "initial-state_shift_in_r²SCAN_eV": -0.15, "of_which_the_change_from_the_perfect_film_eV": -0.1, "shift_with_the_hole_eV": {"r²SCAN": -0.58, "LAK": -0.6, "HSE06": -0.65}}], "other_atoms_within_4_Å": {"columns": "the atom (and its neighbours), its distance from the defect in Å, its initial-state shift in r²SCAN, and the change in that from the perfect film, in eV", "rows": ["O 99 (Ga3) 1.67 0.09 0.22", "Ga 28 (4 O) 2.42 -0.17 -0.37", "O 169 (Ga3) 2.69 -0.19 0.14", "Ga 9 (4 O) 2.70 0.31 0.12", "O 84 (Ga3) 2.70 0.23 -0.07", "Ga 52 (5 O) 2.76 -0.12 0.12", "Ga 4 (6 O) 2.88 -0.38 0.13", "O 149 (Ga3) 3.01 -0.17 -0.04", "O 171 (Ga3) 3.04 -0.13 0.03", "Ga 3 (5 O) 3.06 0.07 0.10", "O 112 (Ga3) 3.35 0.06 0.06", "O 78 (Ga4) 3.42 0.36 0.17", "Ga 66 (4 O) 3.43 -0.13 -0.03", "O 121 (Ga3) 3.46 -0.63 0.00", "O 108 (Ga3) 3.53 -0.20 -0.23", "O 109 (Ga3) 3.62 0.16 -0.05", "O 148 (Ga3) 3.62 0.12 0.04", "O 93 (Ga3) 3.64 0.29 0.15", "O 142 (Ga3) 3.67 0.01 -0.05", "Ga 62 (4 O) 3.76 0.17 0.07", "Ga 33 (4 O) 3.78 0.14 0.01", "O 76 (Ga3) 3.86 -0.29 0.03", "O 98 (Ga3) 3.95 0.07 0.09", "Ga 15 (5 O) 3.95 -0.18 0.06", "Ga 55 (5 O) 3.98 0.38 -0.04"]}, "initial-state_shifts_in_r²SCAN_of_the_cell's_107_O_other_than_a_hydroxyl's": {"mean_change_from_the_perfect_film_of_the_15_within_4_Å_eV": 0.03, "greatest_eV": {"here": 0.81, "at_the_same_sites_in_the_perfect_film": 0.75}, "number_over_+0.8_eV": {"here": 1, "at_the_same_sites_in_the_perfect_film": 0}}, "rough_addition_to_the_shifts_beside_the_defect_if_it_were_alone,_with_no_background_or_free_carriers,_as_a_point_charge_in_the_film's_calculated_static_permittivity_eV": -0.24, "mean_seconds_for_one_hole_on_16_vCPUs,_with_the_last_two_starting_from_r²SCAN's_orbitals": {"the start in PBEsol": 310, "r²SCAN": 433, "LAK": 463, "HSE06": 3147}, "run_times": ["r²SCAN ground state, with core levels and field gradients, in VASP, 2 runs (180 to 181 atoms): 492 to 805 s each on 16 vCPUs (AMD EPYC).", "single points with a core hole in r²SCAN, then LAK, then HSE06, in VASP, 3 runs (181 atoms): 3,388 to 5,275 s each on 16 vCPUs (AMD EPYC, Intel Xeon).", "LAK ground state, with core levels and field gradients, in VASP (181 atoms): 845 s on 16 vCPUs (AMD EPYC).", "HSE06 ground state, with core levels and field gradients, in VASP (181 atoms): 2,940 s on 16 vCPUs (Intel Xeon)."]}